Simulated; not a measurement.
{"formula": "TiCrRh6", "space_group": "P4/mmm", "property": "orbital make-up of the electronic states", "method": {"name": "r²SCAN, with Löwdin's projections of the states", "program": "our DFT code", "known_error": "In our tests on 61 crystals, our DFT code and VASP agreed within 0.05 eV on a centre and 1 point on a share nine times in ten, but another choice of orbitals often changes a share by 10 to 60% of itself, and typically moves a centre by 0.1 eV, or by 0.3 for an early metal's d and 0.7 for a metal's p."}, "notes": ["Our DFT code projects the states on free atoms' orbitals, made orthogonal by Löwdin's method, and our own script averages over energy, so counts and shares are approximate.", "A shell's centre is the mean energy of the middle 80% of its filled states, over all its element's atoms, and its marks are the means around their 10% and 90% points. Its count includes its share of the bonds, so a formally empty shell has one too.", "Energies are from the Fermi level, and states are counted down to −12 eV, or −17 for Ti 3d and Cr 3d. A shell may have gaps between its marks, so its centre is a mean and needn't be a level. Weight in a distant band can pull a mark far out, and the centre too.", "Densities of states are of both spins, and are converged to about 5%, except beside narrow peaks and in dips. Those at the Fermi level are averaged over about 0.1 eV, so beside a steep edge they take in its tail.", "The rest of the states lies in shells that aren't named, such as most elements' outer s, or in no orbital, as between the atoms. Most metals' empty p shells aren't projected on, so their neighbours' counts and shares take in part of that weight.", "The remaining notes are on the crystal's structure and ground state.", "r²SCAN puts the magnetic metals Cr, Fe and Co too low in energy beside many of their compounds, so one that has been made can seem unstable, most of all where that element is among its competing phases.", "r²SCAN can give a metal moments that are too large, or that the real one lacks, and can choose the wrong order."], "values": {"filled_shells": {"Ti 3d": {"electrons_per_atom": 2.7, "centre_eV": -2.5, "lower_mark_eV": -5.0, "upper_mark_eV": -0.5}, "Cr 3d": {"electrons_per_atom": 4.9, "centre_eV": -2.31, "lower_mark_eV": -4.9, "upper_mark_eV": -0.5}, "Rh 4d": {"electrons_per_atom": 8.2, "centre_eV": -2.97, "lower_mark_eV": -5.1, "upper_mark_eV": -0.8}}, "states_at_the_fermi_level_per_eV_per_atom": 0.86, "mean_states_per_eV_per_atom_in_ranges_from_the_fermi_level": {"−1.5 to 0 eV": 1.24, "−0.3 to 0 eV": 0.93, "0 to 0.3 eV": 0.86, "0 to 1.5 eV": 0.74}, "shares_at_the_fermi_level_percent": {"Rh 4d": 62, "Cr 3d": 16, "Ti 3d": 11, "the rest": 11}, "states_at_the_fermi_level_per_eV_per_atom_of_its_element": {"Ti 3d": 0.73, "Cr 3d": 1.1, "Rh 4d": 0.71}}, "structure": {"cell": {"a": 5.376, "c": 3.807}, "sites": [["Ti", "1a", 0, 0, 0], ["Cr", "1c", 0.5, 0.5, 0], ["Rh", "2f", 0, 0.5, 0], ["Rh", "4k", 0.2527, 0.2527, 0.5]], "relaxed_in": "r²SCAN", "starting_structure": "a calculated one from the Alexandria database"}, "ground_state": {"method": "r²SCAN", "program": "our DFT code", "energy_above_hull_meV_per_atom": 17, "magnetic_order": "antiferromagnetic"}, "notes_on_the_results": {"notes": ["Within 1.5 eV of the Fermi level the density of states, per eV and atom and averaged over about 0.1 eV, is highest (1.76) at −1.30 eV. Within 1.5 eV of the Fermi level it is lowest (0.30) at +1.40 eV."]}, "run_times": {"this_property": ["Our DFT code, r²SCAN single point with density of states (16 atoms, 245 k-points, 1,296-point k-mesh for the density of states, spin-polarised): 77 s on 16 vCPUs (Intel Xeon)."]}}